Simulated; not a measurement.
{"step": "CH3CH* → CH2CH* + H*", "face": "RhAl(110)", "about": "Part of a network of reactions for the thermal atomic layer deposition of RhAl on itself. The slab was cut from the crystal at rev-vdW-DF2's lattice (a = 2.990 Å), and is 6.4 Å thick, with its lowest 50% of atoms held and Al and Rh outermost. In rev-vdW-DF2 it had the lowest surface energy of 8 endings of 5 low-index faces that aren't polar, each in its smallest cell, at chemical potentials midway between those of the film's equilibria with its two neighbouring solids. In rev-vdW-DF2's tests of this slab with Cl, CO and an adatom, a finer k-mesh than the energies' moved an energy of adsorption by up to 0.04 eV (2.3%), a wider cell (where the site was the same) by 0.009 eV (0.5%), and more held layers by 0.06 eV (3.7%), where the percentages are of those energies' mean size.", "method": "Plane-wave PAW DFT in our DFT code. rev-vdW-DF2 made the structures and vibrations, from starts that learned potentials proposed, and r²SCAN+rVV10, optB88-vdW and RPBE are single points on those structures. optB88-vdW is close kin to rev-vdW-DF2, so their agreement shows little, and RPBE has no dispersion, so it binds large fragments too weakly. A star marks what is adsorbed. Each fragment is alone in its cell on a clean face, where a film that grows is crowded and rough. Energies are electronic, with no zero-point energy unless they say so. The slab is Al32Rh32, with its lowest 32 atoms held, in a cell of 1.01 nm² by 22.5 Å, with a dipole correction. Its k-mesh is 2×2 shifted for structures and 3×3 for energies, which are extrapolated from a Gaussian smearing of 0.2 eV. Each energy had a search for lower electronic states. rev-vdW-DF2's also tested for a magnet, and the other methods have spin only where it found one. Wavenumbers are with the slab held still, so by the reduced mass the stretch of a bond to one of its atoms is too low, by up to about half where that atom is much the lighter. Reactants and products are each at their lowest found, and apart, from runs that aren't among those timed here. Atoms count as bonded within 1.22 times the sum of their covalent radii plus 0.1 Å, and hollows of different stacking aren't told apart.", "search": "The learned potential PET-MAD began 18 scans and 40 guesses with the bonds half made, and refined the lowest, which it also tried at 24 other places. Another learned potential climbed from 32 copies of the lowest tops. DFT tried 3 of the lowest paths, and a lower one may exist. Moves between sites and conformers are taken to be faster than the step. One calculator jumped between all these structures, which is the likely cause of any warning on its trajectory's energy.", "known_errors": ["Against 15 barriers of small molecules on Ru, Rh, Ir and NiAl, derived from measurements (three are those of functionals that match molecular beams, one of them RPBE), the mean absolute error was 0.41 eV (46% of the mean size) in rev-vdW-DF2, 0.50 (55%) in r²SCAN+rVV10, 0.35 (39%) in optB88-vdW and 0.16 (18%) in RPBE. On average rev-vdW-DF2 put the 7 from the gas 0.56 eV (77%) too low, the 5 splittings on the surface 0.29 eV (31%) too low and the 3 recombinations 0.28 eV (22%) too high. In rev-vdW-DF2, 29 differences between them of over 0.2 eV (0.87 on average) were 58% off, and 86% had the right sign. So rev-vdW-DF2 missed our pass mark (0.2 eV and 25%, with differences under 50% off and 85% right in sign). RPBE met it. Trends between faces are barely tested. No measured case had a halogen, a precursor or a large ligand, or was on Mo or a silicide.", "A random 162 steps were searched again on PET-MAD alone, about three times as hard and from another seed. In rev-vdW-DF2 its top was over 0.1 eV lower (about 14% of a typical barrier) in 24, and that much higher in 11. Only 10 of the lower ones were converged saddles that lead to the products, and those were at most 0.5 eV lower.", "As a test of the program alone, VASP made r²SCAN+rVV10 single points on the same structures for 1099 steps of smaller fragments without spin. Its barriers differed from our DFT code's by a mean 0.004 eV (0.6% of their mean size), and by at most 0.03."], "outcome": "The top is a saddle that was converged on DFT's forces, with a negative curvature along its mode. DFT relaxations from its two sides gave the structures before and after it. Those could stop at 0.05 eV/Å, so either may be a shelf and no true minimum.", "top_above_the_reactants_eV": {"rev-vdW-DF2": 0.48, "r²SCAN+rVV10": 0.41, "optB88-vdW": 0.57, "RPBE": 0.61, "range": "0.20 eV, 39% of their mean size (0.16 eV without RPBE)"}, "reaction_energy_eV": {"rev-vdW-DF2": -0.34, "r²SCAN+rVV10": -0.44, "optB88-vdW": -0.25, "RPBE": -0.18, "range": "0.26 eV, 86% of their mean size (0.19 eV without RPBE)", "signs": "agree"}, "rates": {"about": "By transition-state theory, at kT/h over the highest in free energy of the top and the two sides, with no tunnelling, diffusion or count of equivalent paths. Where two fragments meet, a constant is per site, and is to be multiplied by both coverages. The adsorbate's atoms vibrate harmonically on a rigid slab, with imaginary modes and those under 50 cm⁻¹ raised to that, which understates the entropy of what is loosely bound.", "°C": [200, 300, 400], "forward": {"rev-vdW-DF2_zero_point_change_to_the_top_eV": -0.12, "rev-vdW-DF2_prefactor_over_the_top_at_300_°C_per_s": "2.9e+12", "log10_rate_constant_per_s": {"rev-vdW-DF2": [8.7, 9.4, 9.9], "r²SCAN+rVV10": [9.4, 10.0, 10.4], "optB88-vdW": [7.7, 8.5, 9.1], "RPBE": [7.2, 8.2, 8.9], "range": [2.2, 1.8, 1.5], "range_without_RPBE": [1.7, 1.5, 1.3]}}, "backward": {"rev-vdW-DF2_zero_point_change_to_the_top_eV": 0.01, "rev-vdW-DF2_prefactor_over_the_top_at_300_°C_per_s": "8.1e+12", "log10_rate_constant_per_s": {"rev-vdW-DF2": [4.1, 5.7, 6.8], "r²SCAN+rVV10": [3.7, 5.4, 6.5], "optB88-vdW": [4.0, 5.6, 6.7], "RPBE": [4.3, 5.8, 6.9], "range": [0.6, 0.4, 0.4], "range_without_RPBE": [0.4, 0.3, 0.3]}}}, "in_rev-vdW-DF2": {"apart": {"CH3CH*": "C to 1 Al and 2 Rh; H to 1 Al", "CH2CH*": "C to 1 Al and 2 Rh; C to 1 Rh", "H*": "H to 1 Al and 2 Rh"}, "along_the_path": {"before": {"eV_against_the_top_on_the_structures_mesh": -0.57, "parting_C3–H6_Å": 1.1, "bonded": "C to 1 Al and 2 Rh; H to 1 Al"}, "top": {"eV_against_the_top_on_the_structures_mesh": 0.0, "parting_C3–H6_Å": 1.58, "bonded": "C to 1 Al and 2 Rh; C to 1 Rh; H to 1 Rh"}, "after": {"eV_against_the_top_on_the_structures_mesh": -0.59, "parting_C3–H6_Å": 2.67, "bonded": "C to 1 Al and 2 Rh; C to 1 Rh; H to 2 Rh"}}, "at_the_top": {"bonds_to_the_slab_Å": {"C1–Rh(s)": [2.08, 2.26], "C1–Al(s)": [2.28], "C3–Rh(s)": [2.27], "H6–Rh(s)": [1.65]}, "own_bonds_Å": {"C1–H2": 1.12, "C1–C3": 1.45, "C3–H4": 1.1, "C3–H5": 1.1}, "bader_charge_e": -0.52, "bader_charges_e": {"C1": -0.47, "H2": -0.03, "C3": -0.07, "H4": 0.05, "H5": 0.04, "H6": -0.05}, "work_function_eV": {"clean": 5.05, "with_it": 4.51}, "d_band_centre_of_the_bonded_atoms_when_clean_eV": -1.61, "largest_move_of_a_slab_atom_Å": 0.26, "wavenumbers_cm-1": "808i 149 221 286 369 397 477 792 903 1012 1080 1147 1248 1436 1771 2730 2972 3043", "structure_Å": "C1 0.00 0.00 1.48; H2 0.80 -0.64 1.93; C3 -0.06 1.24 2.22; H4 0.67 1.40 3.02; H5 -1.05 1.66 2.46; H6 0.42 2.55 1.46; Al(s) 1.46 -0.81 -0.08; Rh(s) -1.22 -0.60 -0.08; Rh(s) 0.53 1.67 0.07"}}, "run_times": ["a search for a fragment's poses with the learned potential PET-MAD (70 atoms): 110 s on 16 vCPUs (AMD EPYC).", "a search for a step's saddles with the learned potential PET-MAD (70 atoms): 474 s on 16 vCPUs (AMD EPYC).", "rev-vdW-DF2 search for a saddle and its ends in our DFT code, with the learned potential PET-MAD choosing the steps, 2 runs (70 atoms): 590 to 890 s each on 16 vCPUs (Intel Xeon).", "rev-vdW-DF2 relaxation of a slab in our DFT code (64 atoms): 21 s on 16 vCPUs (AMD EPYC).", "rev-vdW-DF2 single point on a slab in our DFT code, with a search for lower electronic states, 3 runs (64 to 70 atoms): 12 to 139 s each on 16 vCPUs (AMD EPYC).", "r²SCAN+rVV10 single point on a slab in our DFT code, with a search for lower electronic states, 2 runs (64 to 70 atoms): 55 to 87 s each on 16 vCPUs (AMD EPYC).", "optB88-vdW single point on a slab in our DFT code, with a search for lower electronic states, 2 runs (64 to 70 atoms): 19 to 48 s each on 16 vCPUs (AMD EPYC).", "RPBE single point on a slab in our DFT code, with a search for lower electronic states, 2 runs (64 to 70 atoms): 15 to 16 s each on 16 vCPUs (AMD EPYC).", "searches for saddles and their ends with a learned potential, and not DFT (70 atoms): 18 s on one shared H100.", "rev-vdW-DF2 force constants of an adsorbate by finite differences in our DFT code (70 atoms): 285 s on 16 vCPUs (AMD EPYC)."]}